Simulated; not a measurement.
{"formula": "NiIr5Ga4", "space_group": "P4/mmm", "property": "electric field gradients and quadrupole couplings", "method": {"name": "r²SCAN", "program": "our DFT code", "known_error": "These runs use our DFT code's usual PAW data, as the ground state did."}, "notes": ["The gradients are for atoms at rest. Vzz is the tensor's principal value of largest size. A coupling is the size of eQVzz/h, for the isotope's tabulated quadrupole moment Q (Stone, IAEA, INDC(NDS)-0833, 2021). A site's number counts its element's sites in the structure's order.", "Spin–orbit coupling is left out, which can move the gradients at and beside Ir. In our tests it moved some heavy elements' by next to nothing, and Bi's in Bi₂Se₃ by over half.", "The gradients are those of the magnetic state, whose order, uneven filling of the orbitals or slight distortion can give a site a gradient or an asymmetry that the structure's symmetry forbids. Where it makes a site's atoms differ, the largest is given. An NQR line leaves out the hyperfine field of that order, which would split it.", "The remaining notes are on the crystal's structure and ground state.", "r²SCAN can give a metal moments that are too large, or that the real one lacks, and can choose the wrong order."], "caution": "Some of these results are doubtful; see the notes after them.", "values": {"sites": {"Ni": {"Vzz_1e21_V_per_m2": -3.25, "asymmetry": 0.0, "isotope": "61Ni", "quadrupole_coupling_size_MHz": 12.7, "highest_NQR_line_MHz": 6.37}, "Ir1": {"Vzz_1e21_V_per_m2": -1.72, "asymmetry": 0.0, "Vzz_axis": "along c", "isotope": "191Ir", "quadrupole_coupling_size_MHz": 34.0, "highest_NQR_line_MHz": 17.0}, "Ir2": {"Vzz_1e21_V_per_m2": -2.08, "asymmetry": 0.0, "Vzz_axis": "along c", "isotope": "191Ir", "quadrupole_coupling_size_MHz": 41.0, "highest_NQR_line_MHz": 20.5}, "Ir3": {"Vzz_1e21_V_per_m2": -2.06, "asymmetry": 0.0, "Vzz_axis": "along c", "isotope": "191Ir", "quadrupole_coupling_size_MHz": 40.6, "highest_NQR_line_MHz": 20.3}, "Ga1": {"Vzz_1e21_V_per_m2": -0.51, "asymmetry": 0.0, "isotope": "69Ga", "quadrupole_coupling_size_MHz": 2.1, "highest_NQR_line_MHz": 1.05}, "Ga2": {"Vzz_1e21_V_per_m2": 0.06, "asymmetry": 0.0, "isotope": "69Ga", "quadrupole_coupling_size_MHz": 0.264, "highest_NQR_line_MHz": 0.132}}}, "structure": {"cell": {"a": 3.018, "c": 14.917}, "sites": [["Ni", "1a", 0, 0, 0], ["Ir", "1d", 0.5, 0.5, 0.5], ["Ir", "2h", 0.5, 0.5, 0.0968], ["Ir", "2h", 0.5, 0.5, 0.2986], ["Ga", "2g", 0, 0, 0.1925], ["Ga", "2g", 0, 0, 0.3978]], "relaxed_in": "r²SCAN", "starting_structure": "a calculated one from the Alexandria database"}, "ground_state": {"method": "r²SCAN", "program": "our DFT code", "energy_above_hull_meV_per_atom": 30, "magnetic_order": "ferromagnetic", "kind_of_order_is_decided_in_this_method": false}, "notes_on_the_results": {"notes": ["By Löwdin's projections in our DFT code, Ir1's d orbitals hold 8.14 electrons, and dxy + dx²−y² − (dxz + dyz)/2 − dz² is +0.01, with z along the axis of Vzz; Ir2's d orbitals hold 8.13 electrons, and dxy + dx²−y² − (dxz + dyz)/2 − dz² is −0.02, with z along the axis of Vzz; Ir3's d orbitals hold 8.14 electrons, and dxy + dx²−y² − (dxz + dyz)/2 − dz² is 0.00, with z along the axis of Vzz. These counts move charge from anions to cations, so they compare only between sites with like neighbours, and to about 0.03 electron. A positive imbalance makes Vzz more positive, but uneven p orbitals, which aren't counted, often outweigh it.", "The gradient at Ir1, Ir2 and Ir3 is less sure than the known error says.", "The gradient at Ni is less sure than the known error says. In our repeats of gradients over 0.3 × 10²¹ V/m² that passed our other checks, our DFT code's and VASP's sizes differed by over a quarter at 17 of 48 sites of Ni, against 4% of the sites of most other elements.", "At Ni, Ga1 and Ga2, a coarser mesh of k-points may change the gradient by up to a quarter, or by 0.04 × 10²¹ V/m² where it is small.", "The remaining notes are on the crystal's structure and ground state.", "The magnetic order is undecided, since the lowest states are too close to rank with confidence."]}, "run_times": {"this_property": ["Our DFT code, r²SCAN single point with electric field gradients (10 atoms, 2,888 k-points, spin-polarised): 1.7 min on 16 vCPUs (Intel Xeon).", "Our DFT code, r²SCAN single point with electric field gradients on a coarser k-mesh as a check (10 atoms, 1,350 k-points, spin-polarised): 3.1 min on 4 vCPUs (Intel Xeon).", "Our DFT code, r²SCAN single point (10 atoms, 676 k-points, spin-polarised): 26 s on 16 vCPUs (AMD EPYC).", "Together these used 47 vCPU-minutes."]}}